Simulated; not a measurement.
{"formula": "Mn3AlB4", "space_group": "Pmmm", "property": "Raman spectrum", "method": {"name": "harmonic modes at Γ, from force constants by displacements in r²SCAN", "program": "The DFT code, with our own scripts for the modes and their symmetries", "known_error": "In our tests on 8 metals, half of 23 measured Raman lines were met within 2.1%, but three were 13 to 15% off."}, "notes": ["Only a few kinds of bond are examined in naming a mode's motion, so it may also stretch others.", "The lines' areas aren't calculated.", "Scattering by magnons is left out.", "The k-points can move a metal's low modes far: in our tests a denser mesh raised one by half in one metal, and made a large imaginary one real in another.", "The remaining notes are on the crystal's structure and ground state.", "r²SCAN can give a metal moments that are too large, or that the real one lacks, and can choose the wrong order."], "caution": "Some of these results are doubtful; see the notes after them.", "structure": {"cell": {"a": 2.95, "b": 2.976, "c": 8.13}, "sites": [["Mn", "1a", 0, 0, 0], ["Mn", "2r", 0, 0.5, 0.3017], ["Al", "1d", 0.5, 0, 0.5], ["B", "2s", 0.5, 0, 0.2197], ["B", "2t", 0.5, 0.5, 0.1074]], "relaxed_in": "r²SCAN", "starting_structure": "a guess, made by putting other elements into another crystal's structure, and relaxing or resizing it with learned potentials"}, "values": {"lines_allowed_by_symmetry": 9, "strongest_line_cm-1": null, "strongest_line_percent_of_area": null, "strongest_line_efficiency_1e-9_per_cm_per_sr": null, "total_efficiency_1e-9_per_cm_per_sr": null, "lines": [{"frequency_cm-1": 173, "symmetry": "B2g", "kinetic_energy_and_motion": "Mn 86%"}, {"frequency_cm-1": 184, "symmetry": "B3g", "kinetic_energy_and_motion": "Mn 91%"}, {"frequency_cm-1": 237, "symmetry": "Ag", "kinetic_energy_and_motion": "Mn 99%"}, {"frequency_cm-1": 469, "symmetry": "B3g", "kinetic_energy_and_motion": "B 92%"}, {"frequency_cm-1": 489, "symmetry": "B2g", "kinetic_energy_and_motion": "B 89%"}, {"frequency_cm-1": 539, "symmetry": "B2g", "kinetic_energy_and_motion": "B 97%"}, {"frequency_cm-1": 559, "symmetry": "Ag", "kinetic_energy_and_motion": "B 99%"}, {"frequency_cm-1": 840, "symmetry": "Ag", "kinetic_energy_and_motion": "B 99%; stretches B–B"}, {"frequency_cm-1": 863, "symmetry": "B3g", "kinetic_energy_and_motion": "B 99%; stretches B–B"}], "optical_modes_by_where_symmetry_allows_them": {"Raman": "3Ag + 3B2g + 3B3g", "infrared": "4B1u + 4B2u + 4B3u"}}, "ground_state": {"method": "r²SCAN", "program": "dft", "energy_above_hull_meV_per_atom": 0, "magnetic_order": "antiferromagnetic"}, "notes_on_the_results": {"notes": ["In r²SCAN the crystal has no gap, so any laser would be in resonance.", "A separate calculation of its harmonic spectrum, by frozen waves, found no imaginary mode at its own wavevectors."]}, "run_times": {"this_property": ["r²SCAN finite-difference Γ-point phonons with their ground state (16 atoms, 576 k-points, spin-polarised): 23 min on 16 vCPUs (Intel Xeon)."]}}